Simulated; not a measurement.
{"what": "the Ti 2p and N 1s XPS lines at a defect", "defect": "a vacancy of N", "place": "4.2 Å inside the electrode from interface 1", "stack": "amorphous HfO₂ and amorphous SiO₂ between TiN(001) electrodes with 1.7 more O per nm²", "series": ["XPS lines: A vacancy of N, in a stack of amorphous HfO₂ and amorphous SiO₂ between TiN(001) electrodes with 1.7 more O per nm², by its depth"], "model": "The clean cell has 311 atoms and an area of 116 Å², with sides of 10.8 and 10.8 Å. It repeats the electrode and the oxide with no vacuum, so it's a shorted capacitor with two interfaces, whose outer planes of metal are 23.0 Å apart. The amorphous HfO₂ lies at interface 1 and reaches 12.2 Å from it, and the amorphous SiO₂ at interface 2. The electrode is 5 atomic planes of rock-salt TiN(001). It has r²SCAN's lattice. The oxide has 2 O atoms beyond its formula for each interface. So thin a glass lies partly in layers along the electrodes. The clean stack has fields of its own, which a charged defect feels: its bands fall towards the boundary between the oxides from both sides, by about 1.2 eV through the SiO₂. The learned potential PET-MAD melted the oxide and cooled it over 19 ps to its bulk's density, with springs that kept the electrode whole, the silica fully bonded and the layers from mixing. r²SCAN took the lowest of 3 such stacks, tried 56 local disturbances on it (none of the last round lowered it by over 0.06 eV), and relaxed its atoms and period. It is one model, and a real interface has many structures. A barrier comes from a straight line through the oxide's inner potentials, extended towards the metal, though in a glass they can bend. ", "method": "XPS binding energies by ΔSCF in VASP 6.6.1, with plane waves to 420 eV and PAW potentials, in the meta-GGA r²SCAN, the meta-GGA LAK and the GGA PBEsol, each self-consistent. A binding energy is the total energy with one core electron taken from one atom, less the ground state's, with the atoms held. The valence electrons relax about the hole. The hole is spherical and has no spin, and the other core electrons are frozen, so there are no multiplets, spin–orbit splittings, satellites or widths. The structures were relaxed beforehand in our DFT code's r²SCAN. The runs have the one k-point (¼, ¼, 0), 0.2 eV of Gaussian smearing and no spin. The electron goes to the Fermi level, so the cell stays neutral. The hole's periodic images are removed by this study's own model of a Gaussian charge between grounded plates, with the oxide's calculated optical permittivity. The metal's electrons screen the hole, partly on its own atom, whose gain is counted in the bands within about 1 eV of the Fermi level. Holes are made only in the metal and within about 5.5 Å of it, since in so small a cell a further one and its images can pull the oxide's conduction band down to the Fermi level. The defect has the lowest form that a search found near its site, from starts that were built by rule or proposed by learned potentials. It's named as it was built, and its bonds show what it became. Only a few of the added and near atoms have a hole. Most near ones were picked for a bond to an added atom or for the largest change of their potential in our DFT code, so they aren't typical. The Fermi level sets its charge. Its own images are removed by that model too, with the static permittivity and a charge that is fitted to the far atoms' levels. The PAW files are Hf_sv_GW, N, O, Si_GW and Ti_sv. Where mixing didn't settle, a run went on by direct minimisation, and any error from FEXCP is that first try's.", "known_errors": "Against measurements, this study's HSE06 values (r²SCAN's at metals) were off on average by 0.32 eV (28.4%) in 55 shifts of atoms at interfaces or defects (with the right sign in 50 of the 51 of 0.3 eV or more), 0.33 eV (12.1%) in 16 shifts between layers (with the right sign in 16 of the 16 of 0.3 eV or more) and 0.42 eV (42% of a typical shift of 1 eV) in 38 lines counted from another element's or from a metal's Fermi level. Our marks are 25% with nine right signs in ten for each of the first two groups, and 0.5 eV for the third. By those, the first misses. Without GeO₂'s values, whose miss led us to change Ge's PAW file, the first group was 0.29 eV (26.6%) off, and the first misses. 49 more measured values have no calculated one. A measured peak's assignment to a bonding is itself often inferred, and some were measured on another shell, as Ga's and Ge's 3d. As a test of the frozen core, HSE06's shifts between gas molecules were set against all-electron ΔSCF in PySCF: Ti 2p was, in one shift, 0.29 eV (7%) too large; N 1s was, on average over 5 shifts, 0.07 eV (2%) off. The oxide's binding energies include this model's interface dipole, and are probably too high: against 18 measurements, such stacks' barriers for electrons in our DFT code's HSE06 were 0.8 eV off on average (25%) with oxidised interfaces and 1.3 eV (42%) with stoichiometric ones, mostly too low. In r²SCAN, in two stacks on Ru, a 4 × 4 mesh of k-points lowered the metal's line by 0.12 to 0.13 eV, which can be most of a metal atom's shift, and six of the oxide's by up to 0.06 eV (6% of a shift of 1 eV). In four stacks, twice the area moved eight of the oxide's lines by −0.07 to +0.12 eV. It raised most those whose hole draws part of an electron into the oxide, as happens where the barrier is low. ", "notes": ["The clean stack has fields of its own, which a charged defect feels: its bands fall towards the boundary between the oxides from both sides, by about 1.2 eV through the SiO₂. "], "conventions": "A shift is positive where the binding energy is higher, and counts from a layer's mean line in the clean stack: Ti 2p and N 1s from that of the electrode. A mean line is that of the layer's regular inner atoms, with their mean initial state and the mean screening of up to three of them. In the oxide they are those 3 to 5.5 Å from the metal, which screens them more than it would a thick film, and so unevenly that this zero is uncertain by a few tenths of an eV. A shift's initial-state part is that of the core's Kohn–Sham level in the ground state, and its final-state part is the rest, which comes from how the hole is screened. Each binding energy is calculated as a difference from the same line in a gas, and put on an absolute scale by the measured Ti 2p₃/₂ at 465.4 eV in TiCl₄ (as given in Kahk, Faraday Discuss., 236, 364, 2022) and N 1s at 405.56 eV in NH₃ (as given in Huang, J. Chem. Theory Comput., 20, 7990, 2024). A shift uses no measured value. Bader charges are our DFT code's, in r²SCAN, without the hole. Atoms keep their numbers in the clean stack. A depth counts from the plane that divides two layers, which an interface's own atoms can lie on either side of. Added atoms follow the last. A change is an atom's binding energy with the defect, less its own in the clean stack. Places in Å count from the defect's centre, with z across the layers.", "mean_lines_of_the_clean_stack": [{"line": "Ti 2p", "layer": "electrode", "inner_atoms": 13, "of_which_a_hole_counts_in_the_mean": 1, "shift_eV": "the zero", "Ti 2p₃/₂ binding energy from the Fermi level, eV": {"r²SCAN": 455.13, "LAK": 455.0, "PBEsol": 455.57}, "standard_deviation_of_their_initial_state_shifts_in_PBEsol_eV": 0.04}, {"line": "N 1s", "layer": "electrode", "inner_atoms": 13, "of_which_a_hole_counts_in_the_mean": 1, "shift_eV": "the zero", "N 1s binding energy from the Fermi level, eV": {"r²SCAN": 397.18, "LAK": 397.12, "PBEsol": 397.4}, "standard_deviation_of_their_initial_state_shifts_in_PBEsol_eV": 0.04}], "the_same_atoms_in_the_clean_stack": [{"atom": "Ti67", "place": "4.2 Å into the electrode from the electrode's outer plane at interface 2", "bonds_angstrom": {"N33": 2.096, "N85": 2.109, "N63": 2.111, "N75": 2.113, "N62": 2.123, "N56": 2.13}, "bader_charge": 1.84, "Ti 2p shift, eV": {"r²SCAN": 0.04, "LAK": 0.04, "PBEsol": 0.03}, "parts_of_PBEsol's_shift_eV": {"initial_state": 0.03, "final_state": 0.0}, "Ti 2p₃/₂ binding energy from the Fermi level, eV": {"r²SCAN": 455.17, "LAK": 455.04, "PBEsol": 455.6}}, {"atom": "N91", "place": "2.1 Å into the electrode from the electrode's outer plane at interface 1", "bonds_angstrom": {"Ti125": 2.081, "Ti95": 2.11, "Ti102": 2.119, "Ti73": 2.123, "Ti96": 2.127, "Ti101": 2.133}, "bader_charge": -1.84, "N 1s shift, eV": {"r²SCAN": 0.05, "LAK": 0.05, "PBEsol": 0.04}, "parts_of_PBEsol's_shift_eV": {"initial_state": 0.0, "final_state": 0.04}, "N 1s binding energy from the Fermi level, eV": {"r²SCAN": 397.22, "LAK": 397.17, "PBEsol": 397.44}}], "with_the_defect": [{"place": "4.2 Å into the electrode from the electrode's outer plane at interface 1", "atoms_with_a_hole": [{"atom": "Ti67", "which": "2.2 Å from the defect's centre", "place": "4.2 Å into the electrode from the electrode's outer plane at interface 1", "bonds_angstrom": {"N75": 2.049, "N85": 2.09, "N33": 2.099, "N63": 2.119, "N56": 2.128}, "bader_charge": 1.57, "Ti 2p shift, eV": {"r²SCAN": -0.24, "LAK": -0.23, "PBEsol": -0.26}, "parts_of_PBEsol's_shift_eV": {"initial_state": -0.3, "final_state": 0.04}, "Ti 2p₃/₂ binding energy from the Fermi level, eV": {"r²SCAN": 454.89, "LAK": 454.77, "PBEsol": 455.32}, "change_eV": {"r²SCAN": -0.28, "LAK": -0.27, "PBEsol": -0.29}, "parts_of_PBEsol's_change_eV": {"initial_state": -0.33, "final_state": 0.04}}, {"atom": "N91", "which": "3.0 Å from the defect's centre", "place": "2.1 Å into the electrode from the electrode's outer plane at interface 1", "bonds_angstrom": {"Ti125": 2.07, "Ti73": 2.1, "Ti95": 2.101, "Ti102": 2.111, "Ti96": 2.119, "Ti101": 2.121}, "bader_charge": -1.88, "N 1s shift, eV": {"r²SCAN": 0.15, "LAK": 0.15, "PBEsol": 0.15}, "parts_of_PBEsol's_shift_eV": {"initial_state": 0.08, "final_state": 0.07}, "N 1s binding energy from the Fermi level, eV": {"r²SCAN": 397.33, "LAK": 397.27, "PBEsol": 397.55}, "change_eV": {"r²SCAN": 0.11, "LAK": 0.1, "PBEsol": 0.1}, "parts_of_PBEsol's_change_eV": {"initial_state": 0.08, "final_state": 0.02}}], "near_atoms_angstrom": {"Ti44": [0.03, 0.0, -2.13], "Ti96": [-0.01, 0.0, 2.14], "Ti66": [2.15, 0.43, 0.03], "Ti67": [-0.43, 2.15, -0.01], "Ti73": [0.43, -2.16, 0.0], "Ti74": [-2.16, -0.43, -0.01], "N85": [-0.41, 2.07, 2.08], "N92": [-2.09, -0.41, 2.08], "N91": [0.4, -2.08, 2.1], "N39": [0.42, -2.07, -2.1], "N84": [2.06, 0.41, 2.12], "N33": [-0.41, 2.08, -2.11], "N40": [-2.08, -0.42, -2.11], "N63": [-2.5, 1.66, 0.01], "N70": [-1.67, -2.49, 0.02], "N32": [2.07, 0.4, -2.13], "N56": [1.66, 2.5, 0.01]}, "PBEsol's initial-state changes of the near atoms' lines, with no hole, eV": {"Ti44 2p": -0.27, "Ti96 2p": -0.31, "Ti66 2p": -0.32, "Ti67 2p": -0.33, "Ti73 2p": -0.32, "Ti74 2p": -0.33, "N85 1s": 0.06, "N92 1s": 0.04, "N91 1s": 0.08, "N39 1s": 0.02, "N84 1s": 0.02, "N33 1s": 0.02, "N40 1s": 0.02, "N63 1s": 0.04, "N70 1s": 0.04, "N32 1s": 0.03, "N56 1s": 0.05}}], "agreement_of_the_functionals_on_the_changes": {"margin": 0.1, "all methods": {"on_each_atom's_sign": {"agree": 1, "disagree": 0, "too_close_to_tell": 1}, "on_each_pair's_order": {"agree": 1, "disagree": 0}}, "LAK against r²SCAN": {"on_each_atom's_sign": {"agree": 1, "disagree": 0, "too_close_to_tell": 1}, "on_each_pair's_order": {"agree": 1, "disagree": 0}, "mean_difference": 0.0, "mean_absolute_difference_as_percent_of_the_mean_size": 5.1, "mean_absolute_difference_in_changes_between_atoms_as_percent_of_their_mean_size": 5.1}, "PBEsol against r²SCAN": {"on_each_atom's_sign": {"agree": 1, "disagree": 0, "too_close_to_tell": 1}, "on_each_pair's_order": {"agree": 1, "disagree": 0}, "mean_difference": -0.01, "mean_absolute_difference_as_percent_of_the_mean_size": 5.1, "mean_absolute_difference_in_changes_between_atoms_as_percent_of_their_mean_size": 0.0}}, "median minutes for one hole on 32 CPUs, with each functional starting from the last one's orbitals": {"PBEsol": 21.2, "r²SCAN": 13.2, "LAK": 11.5}, "run_times": ["single points of the ground state in VASP, in PBEsol, then r²SCAN, then LAK, 2 runs (310 to 311 atoms): 2,135 to 4,930 s each on 32 vCPUs (AMD EPYC).", "single points with a core hole in VASP, in PBEsol, then r²SCAN, then LAK, 6 runs (310 to 311 atoms): 1,984 to 4,412 s each on 32 vCPUs (AMD EPYC, Intel Xeon)."]}